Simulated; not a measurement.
{"formula": "Ti2FeCoIr2Ga2", "space_group": "P-4m2", "property": "magnetic moments under pressure", "method": {"name": "r²SCAN, from cells of slightly less and more volume with the shape and atoms relaxed, at 0 K", "program": "dft", "known_error": "In our tests of r²SCAN on three strongly magnetic metals, the net moment's fall with pressure was within 12% of the measured one in two of them, but three times too small in YFe₂, and in 29 crystals whose d ln m/d ln V was 1 or more, another meta-GGA found no magnetic order in half, and typically differed by a factor of two in the rest."}, "notes": ["The values leave out spin–orbit coupling.", "The remaining notes are on the crystal's structure and ground state.", "r²SCAN puts the magnetic metals Cr, Fe and Co too low in energy beside many of their compounds, so one that has been made can seem unstable, most of all where that element is among its competing phases.", "r²SCAN can give a metal moments that are too large, or that the real one lacks, and can choose the wrong order."], "values": {"log_moment_slope_with_log_volume": 1.19, "hydrostatic_bulk_modulus_GPa": 221}, "structure": {"cell": {"a": 4.227, "c": 5.985}, "sites": [["Ti", "2g", 0, 0.5, 0.2488], ["Fe", "1a", 0, 0, 0], ["Co", "1c", 0.5, 0.5, 0.5], ["Ir", "1b", 0.5, 0.5, 0], ["Ir", "1d", 0, 0, 0.5], ["Ga", "2g", 0, 0.5, 0.7488]], "relaxed_in": "r²SCAN", "starting_structure": "a calculated one from the Open Quantum Materials Database"}, "ground_state": {"method": "r²SCAN", "program": "dft", "energy_above_hull_meV_per_atom": 41, "magnetic_order": "antiferromagnetic"}, "notes_on_the_results": {"notes": ["With 2% less and more volume (steps of 0.02 in ln V), and the shape and atoms relaxed, in the same magnetic order, the pressure changes by +4.61 and −4.21 GPa, which is a bulk modulus of 221 GPa. Each 1% of volume changes a by 0.33% and c by 0.34%.", "The integral of the spin density's size, which is 0.24 μB per atom, changes by −2.38% when squeezed and by +2.37% when stretched, so d ln m/d ln V is 1.19."]}, "run_times": {"this_property": ["r²SCAN relaxation in a fixed cell, 5 runs (32 atoms, 250 k-points, spin-polarised): from 2.2 min (1 step) to 5.5 min (2 steps) on 16 vCPUs (Intel Xeon), summing to 18 min."]}}